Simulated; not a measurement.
{"formula": "YAgGe", "space_group": "P-62m", "property": "electron–phonon coupling and superconductivity", "method": {"name": "An attempt at harmonic phonons and their coupling to the electrons by linear response in r²SCAN, without spin–orbit coupling, and then at the isotropic Eliashberg equations, with an assumed μ* of 0.13, the conventional value (arXiv:cond-mat/9604124), which we take at the phonons' root mean square energy", "program": "dft"}, "notes": ["The DFT code relaxed the crystal again in r²SCAN, where its volume is the same. Linear response gave its harmonic phonons and their coupling to the electrons, on a mesh that stands for a supercell 13 Å wide. The electrons' smearing of 0.4 eV, with which the phonons were calculated, can hide a weak charge-density wave. For the sums over the Fermi surface, the phonons and their coupling were interpolated onto a much denser mesh."], "caution": "Some of these results are doubtful; see the notes after them.", "structure": {"cell": {"a": 7.144, "c": 4.206}, "sites": [["Y", "3f", 0.4147, 0, 0], ["Ag", "3g", 0.7493, 0, 0.5], ["Ge", "1a", 0, 0, 0], ["Ge", "2d", "1/3", "2/3", 0.5]], "relaxed_in": "r²SCAN", "starting_structure": "a calculated one from the Materials Project"}, "values": {"electron_phonon_coupling_lambda": null, "superconducting_temperature_K": null}, "ground_state": {"method": "r²SCAN", "program": "dft", "energy_above_hull_meV_per_atom": 0, "magnetic_order": "none"}, "notes_on_the_results": {"notes": ["No value is given. It is a semimetal or a poor metal, with a plasma energy of 1.3 eV in r²SCAN, whose few carriers depend too much on the functional and the mesh.", "The run's numbers follow all the same. They may be far off.", "Coupling: λ = 0.09, with 0.09 states per eV per atom at r²SCAN's Fermi level. The phonons that couple have a logarithmic mean of 15.7 meV and a root mean square of 17.8 meV, so λ⟨ω²⟩ = 29 meV². That product goes inversely as the mass of the atoms that move, so it weighs light atoms most, and compares the strength of scattering only between crystals of like masses. The highest phonon is 25.2 meV.", "Phonons under 17.2 meV give half of λ. By wavevector, the 11% of the zone that couples most strongly gives half. The three lowest of the 27 branches give 10%. By the atoms that move, Y gives 0.03, Ag gives 0.02 and Ge gives 0.03.", "Transition: the isotropic Eliashberg equations give none down to 0.1 K with an assumed repulsion of μ* = 0.13, or even 0.10.", "The coupling makes the electrons 1 + λ = 1.09 times as heavy, and with that their heat capacity over the temperature is γ = 0.70 mJ/(mol K²) per formula unit. The bands alone give a plasma energy of E = 1.3 eV and a Fermi speed of v = 0.37 × 10⁶ m/s, in the mean over directions. With no isotropic transition, no gap, penetration depth or coherence length is given.", "With an eighth of the points on the mesh for the Fermi surface, λ comes out 1% higher. The full mesh's density of states is within 3% of the converged one. The phonons' own mesh wasn't refined. At q = (0, 0, 0.5) and q = (0.5, 0, 0.5) in the reciprocal axes of the cell that is given, where a distortion would double the primitive cell, the phonons are merely interpolated, so an instability there could be missed.", "The remaining notes are on the crystal's structure and ground state.", "Learned potentials relaxed some other structures of this formula and put them higher, and DFT didn't calculate them, so one may still be lower."], "on_the_method": {"known_error": "In our tests on 39 superconductors it gave 0.3 to 5.5 times the measured transition temperature, and typically 1.3 times, on 20 its λ was typically 1.5 times the value inferred from experiment, and a few metals that hardly superconduct, or don't, got transitions of up to 12 K. Those runs had passed the checks that this one failed."}}, "run_times": {"this_property": ["r²SCAN single point, 2 runs (9 atoms): 17 s (96 k-points) and 41 s (588 k-points) on 4 vCPUs (Intel Xeon).", "r²SCAN relaxation (9 atoms, 243 k-points, 2 steps): 22 s on 4 vCPUs (Intel Xeon).", "r²SCAN DFPT electron–phonon coupling with its ground state, Boltzmann resistivity and Eliashberg equations (9 atoms, 324 k-points, 12-point q-mesh, 6,144-point fine k- and q-mesh): 20 min on 60 vCPUs (Intel Xeon).", "Together these used 21 vCPU-hours."]}}